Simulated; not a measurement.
{"formula": "Ag2PbBiF8", "space_group": "P-1", "property": "relaxed structure and formation energy", "method": {"name": "r²SCAN", "program": "dft", "known_error": "On oxides and halides in our tests, it missed measured formation enthalpies by 0.07 eV per atom and volumes by 1% on average. Its competing phases and elements may have used any of our builds. Put on one zero, their energies agreed within 0.13 meV per atom in nine of ten, but about one magnetic run in fifty ended in another state."}, "notes": ["The values with spin–orbit coupling rest on a further run, with no atom moved and the spins started along c. All the others leave it out. In our tests on four compounds of Pb, formation energies lay 0.12 eV per atom below measured enthalpies on average without the coupling, and 0.03 below with it.", "The hull is built from a list of measured and predicted phases of these elements, in the same method. Most of those were relaxed by a learned potential and then loosely by DFT, which in a few left the potential's cell as it was.", "In our tests the cohesive energies of 22 transition metals missed by 0.4 eV per atom on average, and a compound carries its elements' errors in proportion.", "Without spin–orbit coupling, which lowers free atoms of Tl, Pb, Bi and Po, the cohesive energy is too high.", "The states at the Fermi level are averaged over about 0.1 eV.", "A label such as F1 counts that element's sites, in the structure's order.", "The formation energy is relative to fcc Ag, fcc Pb, rhombohedral Bi and F₂ molecules.", "Our list of phases has no other structure of this formula, so none was compared.", "Without a U, r²SCAN can turn an insulating oxide or halide with moments into a metal.", "r²SCAN can give a metal moments that are too large, or that the real one lacks, and can choose the wrong order."], "structure": {"cell": {"a": 4.062, "b": 5.643, "c": 8.095, "alpha": 85.46, "beta": 90.11, "gamma": 86}, "sites": [["Ag", "2i", 0.4889, 0.494, 0.2466], ["Pb", "1a", 0, 0, 0], ["Bi", "1b", 0, 0, 0.5], ["F", "2i", 0.0386, 0.7556, 0.749], ["F", "2i", 0.0404, 0.7499, 0.2853], ["F", "2i", 0.4708, 0.2337, 0.4767], ["F", "2i", 0.4694, 0.2603, 0.9764]], "relaxed_in": "r²SCAN", "before_relaxation": {"source": "a calculated one from the Alexandria database", "space_group": "P-1", "cell": {"a": 4.114, "b": 5.773, "c": 8.239, "alpha": 84.9, "beta": 89.85, "gamma": 85.3}, "sites": [["Ag", "2i", 0.4882, 0.4935, 0.2477], ["Pb", "1a", 0, 0, 0], ["Bi", "1b", 0, 0, 0.5], ["F", "2i", 0.0439, 0.7601, 0.7496], ["F", "2i", 0.0472, 0.7542, 0.2885], ["F", "2i", 0.4662, 0.2285, 0.4743], ["F", "2i", 0.4655, 0.2569, 0.9727]]}}, "values": {"formation_energy_eV_per_atom": -2.013, "energy_above_hull_meV_per_atom": 38, "cohesive_energy_eV_per_atom": 3.5, "band_gap_eV": 0.0, "states_at_fermi_level_per_eV_per_atom": 0.58, "unenhanced_sommerfeld_coefficient_mJ_per_K2_per_mol_of_atoms": 1.36, "density_g_per_cm3": 7.05, "volume_Å3_per_atom": 15.38, "magnetic_order": "ferromagnetic", "kind_of_order_is_decided_in_this_method": true, "net_moment_μB_per_formula_unit": 1.0, "formation_energy_with_spin_orbit_eV_per_atom": -1.93, "band_gap_with_spin_orbit_eV": 0.0, "states_at_fermi_level_with_spin_orbit_per_eV_per_atom": 0.58, "dimensions_of_bonding": 3, "is_polar": false, "nearest_neighbours_Å": {"Ag–F": 2.2, "Bi–F": 2.32, "Pb–F": 2.49}, "neighbours": {"Ag": "8 F (4 at 2.20 to 2.30 and 4 at 2.64 to 2.83 Å) [distorted AgF₈ cube]", "Pb": "8 F at 2.49 to 2.61 Å [PbF₈ cube]", "Bi": "8 F at 2.32 to 2.44 Å [BiF₈ cube]", "F1 and F2": "2 Ag (1 at 2.28 to 2.30 and 1 at 2.64 to 2.78 Å), 1 Bi at 2.32 to 2.35 Å and 1 Pb at 2.54 to 2.61 Å", "F3": "2 Ag at 2.28 and 2.83 Å and 2 Bi at 2.40 and 2.44 Å", "F4": "2 Ag at 2.20 and 2.65 Å and 2 Pb at 2.49 and 2.52 Å"}, "shortest_distances_of_other_pairs_Å": {"Ag–Pb": 3.79, "Ag–Bi": 3.82, "Ag–Ag": 3.99}, "lowest_mixture_of_other_formulas": [{"formula": "AgPbF4", "space_group": "I4/mcm", "share_of_atoms": 0.293, "formation_energy_eV_per_atom": -1.962, "structure_is_from": "Alexandria"}, {"formula": "AgBi4F13", "space_group": "I-4", "share_of_atoms": 0.259, "formation_energy_eV_per_atom": -2.462, "structure_is_by_analogy": true}, {"formula": "Ag3F4", "space_group": "I-42d", "share_of_atoms": 0.241, "formation_energy_eV_per_atom": -1.241, "structure_is_by_analogy": true}, {"formula": "Pb4Bi3F17", "space_group": "P1", "share_of_atoms": 0.207, "formation_energy_eV_per_atom": -2.608, "structure_is_by_analogy": true}], "energy_above_that_mixture_meV_per_atom": 38}, "notes_on_the_results": {"notes": ["DFT reaches this structure both by itself and after a learned potential has taken the relaxation's first steps. No distortion of lower symmetry was looked for, except any that an order of spins or orbitals brings, so the crystal may be unstable against one.", "Through its 8 F, Ag shares edges with 4 Ag, 4 Pb and 4 Bi. Through its 8 F, Pb shares edges with 8 Ag, 2 Pb and 2 Bi. Through its 8 F, Bi shares edges with 8 Ag, 2 Pb and 2 Bi.", "Its Fermi level lies about 0.1 eV below a gap of about 2.9 eV, with 1 hole between them for every 12 atoms."]}, "run_times": {"relaxation_and_ground_state": ["The learned potential PET-MAD, first guess at the structure, which DFT may not use (12 atoms): 11 s on 4 vCPUs (AMD EPYC).", "r²SCAN single point, 3 runs (12 atoms): from 20 s (100 k-points, light settings) to 33 s (48 k-points, spin-polarised) on 4 vCPUs (Intel Xeon), summing to 77 s.", "r²SCAN single point, 23 runs (spin-polarised, light settings): from 5 s (12 atoms, 120 k-points) to 31 s (48 atoms, 32 k-points) on 16 vCPUs, summing to 6.2 min.", "r²SCAN relaxation, 6 runs (spin-polarised): from 12 s (12 atoms, 80 k-points, 6 steps) to 4.2 min (24 atoms, 280 k-points, 6 steps) on 16 vCPUs (Intel Xeon), summing to 12 min.", "r²SCAN single point with band energies, 2 runs (12 atoms, 560 k-points, spin-polarised): 47 s (bands at 14 k-points) and 77 s (bands at 564 k-points) on 16 vCPUs (Intel Xeon).", "r²SCAN single point with density of states (12 atoms, 105 k-points, 840-point k-mesh for the density of states, spin-polarised): 25 s on 16 vCPUs (Intel Xeon).", "r²SCAN+SOC single point with density of states (12 atoms, 105 k-points, 840-point k-mesh for the density of states): 3.0 min on 16 vCPUs (Intel Xeon).", "Together these used 6.4 vCPU-hours."]}}